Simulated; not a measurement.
{"formula": "Sr2PtIrO6", "space_group": "C2/m", "property": "orbital make-up of the electronic states", "method": {"name": "r²SCAN, with Löwdin's projections of the states", "program": "our DFT code", "known_error": "In our tests on 61 crystals, our DFT code and VASP agreed within 0.05 eV on a centre and 1 point on a share nine times in ten, but another choice of orbitals often changes a share by 10 to 60% of itself, and typically moves a centre by 0.1 eV, or by 0.3 for an early metal's d and 0.7 for a metal's p."}, "notes": ["Our DFT code projects the states on free atoms' orbitals, made orthogonal by Löwdin's method, and our own script averages over energy, so counts and shares are approximate.", "A shell's centre is the mean energy of the middle 80% of its filled states, over all its element's atoms, and its marks are the means around their 10% and 90% points. Its count includes its share of the bonds, so a formally empty shell has one too.", "What a shell has below the lowest energy that is counted, as in the 2s bands of N, O and F, is left out, so its count can be short.", "Energies are from the valence-band top, and states are counted down to −12 eV. A shell may have gaps between its marks, so its centre is a mean and needn't be a level. Weight in a distant band can pull a mark far out, and the centre too.", "The shares of the highest filled and the lowest empty state are means over any states that are degenerate with them. Those within 0.3 eV can differ, since a flatter band nearby can outweigh that state.", "The rest of the states lies in shells that aren't named, such as most elements' outer s, or in no orbital, as between the atoms. Most metals' empty p shells aren't projected on, so their neighbours' counts and shares take in part of that weight.", "The empty d shell of Sr is projected on for the shares, and not for the counts.", "The d shell of Sr is wide enough to take in part of the neighbours' states, so its weight in the filled states can be too high.", "The remaining notes are on the crystal's structure and ground state.", "The ground state's two gaps alone don't show whether spin–orbit coupling has inverted the bands.", "With spin–orbit coupling a gap in r²SCAN is usually too narrow, unless the bands are inverted, so it needn't be nearer the real one than the gap without.", "The magnetic orders were compared without spin–orbit coupling, which is strong on Ir, and can change which is lowest.", "r²SCAN can choose the wrong magnetic order, or give one to a crystal that really has none."], "caution": "The crystal's structure or ground state is in some doubt; see the notes after the results.", "values": {"filled_shells": {"Pt 5d": {"electrons_per_atom": 8.2, "centre_eV": -2.82, "lower_mark_eV": -6.4, "upper_mark_eV": -0.6}, "Ir 5d": {"electrons_per_atom": 6.2, "centre_eV": -5.08, "lower_mark_eV": -7.5, "upper_mark_eV": -1.0}, "O 2p": {"electrons_per_atom": 5.0, "centre_eV": -3.79, "lower_mark_eV": -6.8, "upper_mark_eV": -1.3}}, "shares_within_0.3_eV_of_the_valence_band_top_percent": {"O 2p": 46, "Pt 5d": 38, "Ir 5d": 11, "Sr 4d": 2, "the rest": 2}, "shares_within_0.3_eV_of_the_conduction_band_bottom_percent": {"Ir 5d": 43, "O 2p": 43, "Pt 5d": 7, "Sr 4d": 4, "the rest": 3}, "shares_of_the_highest_filled_state_percent": {"O 2p": 46, "Pt 5d": 35, "Ir 5d": 14, "Sr 4d": 2, "the rest": 3}, "shares_of_the_lowest_empty_state_percent": {"Ir 5d": 47, "O 2p": 42, "Sr 4d": 5, "Pt 5d": 3, "the rest": 3}}, "structure": {"cell": {"a": 10.709, "b": 5.384, "c": 4.956, "beta": 108.01}, "sites": [["Sr", "4i", 0.2282, 0, 0.713], ["Pt", "2a", 0, 0, 0], ["Ir", "2d", 0, 0.5, 0.5], ["O", "4i", 0.3302, 0, 0.2305], ["O", "8j", 0.0747, 0.2473, 0.3046]], "relaxed_in": "r²SCAN", "starting_structure": "a calculated one from the Alexandria database"}, "ground_state": {"method": "r²SCAN", "program": "our DFT code", "energy_above_hull_meV_per_atom": 35, "magnetic_order": "antiferromagnetic"}, "notes_on_the_results": {"notes": ["These states are calculated without spin–orbit coupling, which would split Ir 5d and Pt 5d, and could mix or swap the make-up of the band edges.", "The remaining notes are on the crystal's structure and ground state.", "Without a U, the gap in r²SCAN of a compound with moments on an open d shell can be several times too narrow."]}, "run_times": {"this_property": ["Our DFT code, r²SCAN single point with density of states, 2 runs (20 atoms, 6×6×6 k-mesh, 12×12×12 k-mesh for the density of states, spin-polarised): 1.8 to 2.7 min each on 16 vCPUs (AMD EPYC).", "Of these, the runs added for the analysis of the shells (methods run: r²SCAN) used 43 vCPU-minutes.", "Of these, the runs added for the analysis of the band edges (methods run: r²SCAN) used 29 vCPU-minutes.", "A calculation may also rest on runs that weren't added for it."]}}